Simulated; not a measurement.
{"formula": "SbCl4F", "space_group": "I-4", "property": "band gap", "method": {"name": "HSE06, without phonons or spin–orbit coupling, but for the values that name the coupling", "program": "dft", "known_error": ""}, "notes": ["HSE06's band edges were sought on its k-mesh, at points where the ground state's bands lie at or near their edges, and where its own levels pointed to a narrower gap. So a place that symmetry doesn't fix is usually taken from those bands, and is only rough.", "The change that spin–orbit coupling makes to the gap is from HSE06 made self-consistent with it.", "Coordinates of k are in the reciprocal axes of the conventional cell."], "values": {"band_gap_eV": 2.8, "gap_type": "indirect", "valence_top_at": "near k = (0.25, 0.08, 0.44)", "conduction_bottom_at": "Γ", "least_direct_gap_eV": 2.83, "least_direct_gap_at": "Γ", "band_gap_with_spin_orbit_eV": 2.79, "gap_type_with_spin_orbit": "indirect, but nearly direct", "least_direct_gap_with_spin_orbit_eV": 2.82}, "structure": {"cell": {"a": 12.776, "c": 7.778}, "sites": [["Sb", "8g", 0.0485, 0.2245, 0.0314], ["Cl", "8g", 0.0419, 0.1696, 0.3155], ["Cl", "8g", 0.0373, 0.2303, 0.7349], ["Cl", "8g", 0.0581, 0.6313, 0.0713], ["Cl", "8g", 0.2002, 0.7122, 0.4529], ["F", "8g", 0.0798, 0.8775, 0.01]], "relaxed_in": "r²SCAN+rVV10", "starting_structure": "a calculated one from the Materials Project"}, "ground_state": {"method": "r²SCAN+rVV10", "program": "dft", "energy_above_hull_meV_per_atom": 0, "band_gap_eV": 1.9, "band_gap_with_spin_orbit_eV": 1.9, "magnetic_order": "none"}, "run_times": {"this_property": ["HSE06 single point with band energies, 2 runs (24 atoms, 3×3×3 k-mesh): 39 s (bands at 1 k-point) and 67 s (bands at 5 k-points) on 16 vCPUs (AMD EPYC).", "HSE06+SOC single point with band energies (24 atoms, 3×3×3 k-mesh, bands at 1 k-point): 4.0 min on 32 vCPUs (AMD EPYC).", "Together these used 2.6 vCPU-hours."]}}